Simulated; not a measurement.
{"formula": "NbAs", "space_group": "I4_1md", "property": "electron–phonon coupling and superconductivity", "method": {"name": "An attempt at harmonic phonons and their coupling to the electrons by linear response in r²SCAN, without spin–orbit coupling, and then at the isotropic Eliashberg equations, with an assumed μ* of 0.13, the conventional value (arXiv:cond-mat/9604124), which we take at the phonons' root mean square energy", "program": "our DFT code", "known_error": "In our tests on 39 superconductors it gave 0.3 to 5.5 times the measured transition temperature, and typically 1.3 times, on 20 its λ was typically 1.5 times the value inferred from experiment, and a few metals that hardly superconduct, or don't, got transitions of up to 12 K. Those runs had passed the checks that this one failed."}, "notes": ["Our DFT code relaxed the crystal again in r²SCAN, where its volume is the same. Linear response gave its harmonic phonons and their coupling to the electrons, on a mesh that stands for a supercell 12 Å wide. The electrons' smearing of 0.4 eV, with which the phonons were calculated, can hide a weak charge-density wave."], "caution": "Some of these results are doubtful; see the notes after them.", "values": {"electron_phonon_coupling_lambda": null, "superconducting_temperature_K": null}, "structure": {"cell": {"a": 3.458, "c": 11.763}, "sites": [["Nb", "4a", 0, 0, 0], ["As", "4a", 0, 0, 0.4178]], "relaxed_in": "r²SCAN", "starting_structure": "a measured one from the Crystallography Open Database"}, "measured": ["The measured Sommerfeld coefficient is 0.09 ± 0.01 mJ/K² per mole of formula units, below 7 K, by thermal relaxation calorimetry, on three single crystals together (Luo et al., arXiv:1510.08538, 2015).", "A measured coefficient includes the enhancement of the electrons' mass by phonons and by spin fluctuations."], "ground_state": {"method": "r²SCAN", "program": "our DFT code", "energy_above_hull_meV_per_atom": 0, "magnetic_order": "none"}, "notes_on_the_results": {"notes": ["No value is given. It is a semimetal or a poor metal, with a plasma energy of 1.0 eV in r²SCAN, whose few carriers depend too much on the functional and the mesh.", "The run's numbers follow all the same. They may be far off.", "Coupling: λ = 0.02, with 0.03 states per eV per atom at r²SCAN's Fermi level. The phonons that couple have a logarithmic mean of 22.7 meV and a root mean square of 26.6 meV, so λ⟨ω²⟩ = 15 meV². That product goes inversely as the mass of the atoms that move, so it compares the strength of scattering only between crystals of like masses. The highest phonon is 36.2 meV.", "Phonons under 28.1 meV give half of λ. By wavevector, the 7% of the zone that couples most strongly gives half. The three lowest of the 12 branches give 22%. By the atoms that move, Nb gives 0.01 and As gives 0.01.", "Transition: the isotropic Eliashberg equations give none down to 0.1 K with an assumed repulsion of μ* = 0.13, or even 0.10.", "The coupling makes the electrons 1 + λ = 1.02 times as heavy, and with that their heat capacity over the temperature is γ = 0.14 mJ/(mol K²) per formula unit. The bands alone give a plasma energy of E = 1.0 eV and a Fermi speed of v = 0.47 × 10⁶ m/s, in the mean over directions. With no isotropic transition, no gap, penetration depth or coherence length is given.", "With an eighth of the points on the mesh for the Fermi surface, λ comes out 101% higher. That is usually mostly the coarser mesh's own error, and no error bar. The density of states on the mesh for the Fermi surface is 29% above the converged one, so λ is probably about as much too high. The phonons' own mesh wasn't refined. The phonons were calculated directly at none of the wavevectors that would double the primitive cell, so an instability there could be missed.", "The remaining notes are on the crystal's structure and ground state.", "Only estimates put some other structures of this formula higher, so one may still be lower. They rest partly on a stored DFT result in ABINIT's r²SCAN, shifted by a fit to the scale of our DFT code's r²SCAN, and partly on a structure that a learned potential relaxed, and DFT didn't.", "The ground state's bands, in r²SCAN, touch or overlap only slightly, and that functional can close a real gap."]}, "run_times": {"this_property": ["Our DFT code, r²SCAN single point (4 atoms, 147 k-points): 2 s on 4 vCPUs (AMD EPYC).", "Our DFT code, r²SCAN relaxation, 2 runs (4 atoms, 4 steps): 18 s (512 k-points) and 28 s (243 k-points) on 4 vCPUs (AMD EPYC).", "Our DFT code, r²SCAN relaxation (4 atoms, 3,087 k-points, 4 steps): 14 s on 16 vCPUs (AMD EPYC).", "Our DFT code, r²SCAN DFPT electron–phonon coupling with its ground state, Boltzmann resistivity and Eliashberg equations (4 atoms, 675 k-points, 25-point q-mesh, 12,800-point fine k- and q-mesh): 51 min on 16 vCPUs (AMD EPYC).", "Together these used 14 vCPU-hours."]}}